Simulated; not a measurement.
{"formula": "NaInP2S6", "space_group": "Fdd2", "property": "relaxed structure and formation energy", "method": {"name": "r²SCAN+rVV10", "program": "dft"}, "notes": ["A learned potential took the relaxation's first steps, and DFT finished it. No distortion of lower symmetry was looked for, except any that an order of spins or orbitals brings, so the crystal may be unstable against one.", "The hull is built from a list of measured and predicted phases of these elements, in the same method. Most of those were relaxed by a learned potential and then loosely by DFT, which in a few left the potential's cell as it was.", "A label such as S1 counts that element's sites, in the structure's order.", "The formation energy is relative to bcc Na, fcc In, black P (measured enthalpies usually start from red P or else from white P, which lies higher) and orthorhombic S₈.", "Our list of phases has no other structure of this formula, so none was compared.", "The gap in r²SCAN+rVV10 is typically 20 to 30% too narrow, by our tests."], "values": {"formation_energy_eV_per_atom": -0.649, "energy_above_hull_meV_per_atom": 0, "cohesive_energy_eV_per_atom": 3.58, "band_gap_eV": 2.66, "gap_is_direct": false, "least_direct_gap_eV": 2.77, "density_g_per_cm3": 2.64, "volume_Å3_per_atom": 24.64, "magnetic_order": "none", "dimensions_of_bonding": 3, "is_polar": true, "nearest_neighbours_Å": {"P–S": 2.02, "In–S": 2.58, "Na–S": 2.85}, "neighbours": {"Na": "6 S (2 at 2.85, 2 at 2.91 and 2 at 2.94 Å) [NaS₆ octahedron, angles 84 to 105°]", "In": "6 S (2 at 2.58, 2 at 2.64 and 2 at 2.67 Å) [InS₆ octahedron, angles 78 to 98°]", "P": "3 S (1 at 2.02, 1 at 2.03 and 1 at 2.04 Å) and 1 P at 2.23 Å", "S1": "1 P at 2.03 Å, 1 In at 2.64 Å and 1 Na at 2.91 Å", "S2": "1 P at 2.04 Å, 1 In at 2.58 Å (P–S–In 100°) and 1 Na at 2.94 Å", "S3": "1 P at 2.02 Å, 1 In at 2.67 Å and 1 Na at 2.85 Å"}, "shortest_distances_of_other_pairs_Å": {"Na–In": 3.87}, "lowest_mixture_of_other_formulas": [{"formula": "In4(P2S6)3", "space_group": "P2_1/c", "share_of_atoms": 0.7, "formation_energy_eV_per_atom": -0.495, "structure_is_from": "the Materials Project"}, {"formula": "Na4P2S6", "space_group": "C2/m", "share_of_atoms": 0.3, "formation_energy_eV_per_atom": -1.01, "structure_is_from": "the Materials Project"}], "energy_above_that_mixture_meV_per_atom": 0}, "structure": {"cell": {"a": 8.099, "b": 11.256, "c": 21.627}, "sites": [["Na", "8a", 0, 0, 0], ["In", "8a", 0, 0, 0.3293], ["P", "16b", 0.1123, 0.4429, 0.6735], ["S", "16b", 0.0023, 0.2319, 0.3473], ["S", "16b", 0.0098, 0.2392, 0.5014], ["S", "16b", 0.0265, 0.2744, 0.6694]], "relaxed_in": "r²SCAN+rVV10", "before_relaxation": {"source": "a guess, made by putting other elements into another crystal's structure, and relaxing or resizing it with learned potentials", "space_group": "Fdd2", "cell": {"a": 8.348, "b": 11.381, "c": 21.688}, "sites": [["Na", "8a", 0, 0, 0], ["In", "8a", 0, 0, 0.3337], ["P", "16b", 0.1095, 0.4436, 0.6759], ["S", "16b", 0.0083, 0.2304, 0.3499], ["S", "16b", 0.0187, 0.2411, 0.5036], ["S", "16b", 0.0298, 0.2759, 0.6729]]}}, "notes_on_the_results": {"notes": ["Through its 6 S, Na shares edges with 2 In, and corners with 2 In and 6 P. Through its 6 S, In shares edges with 2 Na and 2 P, and corners with 2 Na and 2 P. Through its 3 S, P shares an edge with 1 In, and corners with 3 Na and 1 In.", "The relaxed crystal is itself among the listed phases, one built by analogy with a form of NaScP₂S₆.", "No moments survive from a start with parallel spins.", "The band gap is indirect, from a point near k = (0.1, 1, 1) to Γ. The least direct gap lies at a point near k = (0, 0.53, 0). Here k is in the reciprocal axes of the conventional cell."], "on_the_method": {"known_error": "On compounds with a large volume per atom in our tests, it missed measured formation enthalpies by 0.06 eV per atom and volumes by 1.7% on average. Its competing phases and elements may have used any of our builds. Put on one zero, their energies agreed within 0.13 meV per atom in nine of ten, but about one magnetic run in fifty ended in another state."}}, "run_times": {"relaxation_and_ground_state": ["The learned potential PET-MAD, first guess at the structure, which DFT may not use (20 atoms): 17 s on 4 vCPUs (Intel Xeon).", "r²SCAN+rVV10 single point (20 atoms, 24 k-points, spin-polarised): 55 s on 4 vCPUs (Intel Xeon).", "r²SCAN+rVV10 single point (20 atoms, 96 k-points): 7 s on 16 vCPUs (AMD EPYC).", "r²SCAN+rVV10 relaxation (20 atoms, 24 k-points, 7 steps): 14 s on 16 vCPUs (AMD EPYC).", "r²SCAN+rVV10 single point with band energies, 3 runs (20 atoms, 24 k-points): from 26 s (bands at 39 k-points) to 32 s (bands at 43 k-points) on 16 vCPUs (Intel Xeon), summing to 84 s.", "Together these used 33 vCPU-minutes."]}}